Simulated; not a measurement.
{"formula": "Y3NiIn3Sn2", "space_group": "P-62m", "property": "magnetic moments under pressure", "method": {"name": "r²SCAN, from cells of slightly less and more volume with the shape and atoms relaxed, at 0 K", "program": "dft", "known_error": "In our tests of r²SCAN on three strongly magnetic metals, the net moment's fall with pressure was within 12% of the measured one in two of them, but three times too small in YFe₂, and in 29 crystals whose d ln m/d ln V was 1 or more, another meta-GGA found no magnetic order in half, and typically differed by a factor of two in the rest."}, "notes": ["The values leave out spin–orbit coupling."], "caution": "Some of these results are doubtful; see the notes after them.", "values": {"log_moment_slope_with_log_volume": null, "hydrostatic_bulk_modulus_GPa": 70.4}, "structure": {"cell": {"a": 7.567, "c": 4.323}, "sites": [["Y", "3f", 0.3842, 0, 0], ["Ni", "1a", 0, 0, 0], ["In", "3g", 0.7694, 0, 0.5], ["Sn", "2d", "1/3", "2/3", 0.5]], "relaxed_in": "r²SCAN", "starting_structure": "a calculated one from the Alexandria database"}, "ground_state": {"method": "r²SCAN", "program": "dft", "energy_above_hull_meV_per_atom": 20, "magnetic_order": "antiferromagnetic"}, "notes_on_the_results": {"notes": ["With 2% less and more volume (steps of 0.02 in ln V), and the shape and atoms relaxed, in the same magnetic order, the pressure changes by +1.47 and −1.34 GPa, which is a bulk modulus of 70.4 GPa. Each 1% of volume changes a by 0.34% and c by 0.31%.", "The integral of the spin density's size, which is 0.08 μB per atom, changes by −3.72% when squeezed and by +1.64% when stretched. Those make no single slope, as where the spin state changes. The squeezed side alone gives a d ln m/d ln V of 1.86 and the stretched side 0.82, and neither counts as a result.", "The remaining notes are on the crystal's structure and ground state.", "DFT often gives a metal weak moments that the real one lacks, so this one's may not be real."]}, "run_times": {"this_property": ["r²SCAN relaxation in a fixed cell, 8 runs (18 atoms, 210 k-points, spin-polarised): from 40 s (2 steps) to 3.9 min (4 steps) on 16 vCPUs, summing to 15 min."]}}